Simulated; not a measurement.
{"formula": "Na5Pu3O12", "space_group": "P-62m", "property": "relaxed structure and formation energy", "method": {"name": "r²SCAN+U (U = 1 eV on Pu)", "program": "dft", "known_error": "On 18 oxides and halides of Np and Pu in our tests, each left out of the fit of its elements' energies, it missed measured formation enthalpies by 0.04 eV per atom on average, but, partly against estimated enthalpies, it put some halides 0.05 to 0.27 too low."}, "notes": ["A learned potential took the relaxation's first steps, and DFT finished it. No distortion of lower symmetry was looked for, except any that an order of spins or orbitals brings, so the crystal may be unstable against one.", "The values with spin–orbit coupling rest on a further run, with no atom moved and the spins started along c. All the others leave it out.", "The hull is built from a list of measured and predicted phases of these elements, in the same method. Most of those were relaxed by a learned potential and then loosely by DFT, which in a few left the potential's cell as it was.", "The energies of the metals with a U, and of O₂, F₂ and Cl₂, each have a shift that is fitted to measured formation enthalpies.", "The density takes Pu's mass number as 244.", "The states at the Fermi level are averaged over about 0.1 eV.", "A label such as Na1 counts that element's sites, in the structure's order.", "The formation energy is relative to bcc Na, Pu's fitted energy and O₂'s fitted energy.", "Our list of phases has no other structure of this formula, so none was compared.", "The moments on plutonium are the spins alone, without the orbital moment, which opposes the spin and is usually as large or larger. The real moments on plutonium, and their order, may be quite different, or they may vanish.", "Plutonium has no stable isotope, so this crystal is radioactive.", "The formation energy isn't corrected for spin–orbit coupling.", "r²SCAN+U can choose the wrong magnetic order, or give one to a crystal that really has none."], "caution": "Some of these results are doubtful; see the notes after them.", "structure": {"cell": {"a": 9.579, "c": 3.445}, "sites": [["Na", "2c", "1/3", "2/3", 0], ["Na", "3f", 0.2853, 0, 0], ["Pu", "3g", 0.6627, 0, 0.5], ["O", "3f", 0.5272, 0, 0], ["O", "3f", 0.7986, 0, 0], ["O", "6k", 0.2201, 0.4443, 0.5]], "relaxed_in": "r²SCAN+U (U = 1 eV on Pu)", "before_relaxation": {"source": "a calculated one from the Alexandria database", "space_group": "P-62m", "cell": {"a": 9.77, "c": 3.442}, "sites": [["Na", "2c", "1/3", "2/3", 0], ["Na", "3f", 0.2912, 0, 0], ["Pu", "3g", 0.6665, 0, 0.5], ["O", "3f", 0.5342, 0, 0], ["O", "3f", 0.7989, 0, 0], ["O", "6k", 0.2176, 0.4411, 0.5]]}}, "values": {"formation_energy_eV_per_atom": -2.375, "energy_above_hull_meV_per_atom": 34, "band_gap_eV": 0.0, "states_at_fermi_level_per_eV_per_atom": 0.05, "unenhanced_sommerfeld_coefficient_mJ_per_K2_per_mol_of_atoms": 0.11, "density_g_per_cm3": 6.3, "volume_Å3_per_atom": 13.69, "magnetic_order": "ferromagnetic", "kind_of_order_is_decided_in_this_method": false, "net_moment_μB_per_formula_unit": 5.0, "band_gap_with_spin_orbit_eV": 0.0, "states_at_fermi_level_with_spin_orbit_per_eV_per_atom": 0.06, "dimensions_of_bonding": 3, "is_polar": false, "nearest_neighbours_Å": {"Pu–O": 1.86, "Na–O": 2.32}, "neighbours": {"Na1": "9 O (6 at 2.52 and 3 at 2.78 Å)", "Na2": "7 O (1 at 2.32, 2 at 2.43 and 4 at 2.55 Å)", "Pu": "6 O (2 at 1.86 and 4 at 2.16 Å, the nearest two 177° apart) [PuO₆ octahedron, uneven bonds, angles 74 to 106°]", "O1": "2 Pu at 2.16 Å and 3 Na (1 at 2.32 and 2 at 2.78 Å)", "O2": "2 Pu at 2.16 Å (106° apart) and 2 Na at 2.43 Å", "O3": "1 Pu at 1.86 Å and 4 Na (2 at 2.52 and 2 at 2.55 Å)"}, "shortest_distances_of_other_pairs_Å": {"Na–Na": 3.45, "Pu–Pu": 3.45, "Na–Pu": 3.47}, "lowest_mixture_of_other_formulas": [{"formula": "Na2PuO4", "space_group": "Pbam", "share_of_atoms": 0.7, "formation_energy_eV_per_atom": -2.438, "structure_is_by_analogy": true}, {"formula": "Na2Pu2O7", "space_group": "P2_1/m", "share_of_atoms": 0.275, "formation_energy_eV_per_atom": -2.553, "structure_is_by_analogy": true}, {"formula": "O2", "share_of_atoms": 0.025}], "energy_above_that_mixture_meV_per_atom": 34}, "notes_on_the_results": {"notes": ["Through its 9 O, Na1 shares faces with 5 Na, edges with 6 Pu, and corners with 9 Na. Through its 7 O, Na2 shares faces with 2 Na, edges with 2 Na and 4 Pu, and corners with 6 Na and 2 Pu. Through its 6 O, Pu shares edges with 8 Na and 2 Pu, and corners with 2 Na.", "The relaxed crystal is itself among the listed phases, one from Alexandria.", "The magnetic order is undecided, since the lowest states are too close to rank with confidence.", "Occupations of the f shells' natural orbitals, out of 1 for each spin, with U = 1 eV on Pu: Pu, majority 0.99, 0.85, 0.62, 0.39, 0.31, 0.18, 0.14 and minority 0.49, 0.27, 0.24, 0.16, 0.11, 0.10, 0.01. These 5f orbitals are found without spin–orbit coupling, which would mix them, so the real states are combinations of them.", "The electrons with a U may settle in several states, and this is the lowest that a search found in this cell.", "Its electrons could fill whole bands, but these overlap the next by at least 1.56 eV.", "The crystal comes out as a metal with its U, which suits insulators: a U favours moments, and an order of charges or orbitals that would open a gap can be missed."]}, "run_times": {"relaxation_and_ground_state": ["The learned potential PET-OMat, first guess at the structure, which DFT may not use (20 atoms): 11 s on 4 vCPUs (AMD EPYC).", "r²SCAN+U single point, 10 runs (20 atoms): from 28 s (24 k-points, spin-polarised, light settings) to 6.4 min (63 k-points, spin-polarised) on 4 vCPUs (Intel Xeon), summing to 23 min.", "r²SCAN+U single point, 14 runs (spin-polarised): from 18 s (20 atoms, 160 k-points, light settings) to 12 min (40 atoms, 252 k-points) on 16 vCPUs, summing to 35 min.", "r²SCAN+U search for the lowest filling of the orbitals, 2 runs (20 atoms, 20 k-points, spin-polarised, light settings): 24 s to 9.6 min each on 4 vCPUs (Intel Xeon).", "r²SCAN+U relaxation, 2 runs (spin-polarised): 5.3 min (20 atoms, 176 k-points, 9 steps) and 5.7 min (40 atoms, 96 k-points, 6 steps) on 16 vCPUs (Intel Xeon).", "r²SCAN+U single point with band energies, 2 runs (20 atoms, 504 k-points, spin-polarised): 89 s (bands at 104 k-points) and 1.8 min (bands at 18 k-points) on 16 vCPUs.", "r²SCAN+U single point with density of states (20 atoms, 81 k-points, 648-point k-mesh for the density of states, spin-polarised): 21 s on 16 vCPUs (AMD EPYC).", "r²SCAN+U+SOC single point with density of states (20 atoms, 81 k-points, 648-point k-mesh for the density of states): 2.7 min on 16 vCPUs (AMD EPYC).", "Together these used 16 vCPU-hours."]}}